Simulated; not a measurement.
{"material": "amorphous Si₆₅N₃₅ at 2.270 g/cm³", "family": "covalent amorphous films", "design": {"base": "Si", "second": "N", "second_percent": 35, "third": null, "third_percent": 0, "fourth": null, "fourth_percent": 0, "packing": 85}, "nominal_atomic_percent": {"N": 35.0, "Si": 65.0}, "method": "One cell of this glass, which learned potentials quenched from the melt and DFT then relaxed. One cell's values scatter about the glass's. Springs hindered gas molecules from forming while it was hot, and where there is Si they also hinder any O from bonding to C or H. The density is an input. So fast a quench leaves far more dangling bonds than a real film has, and the composition may really crystallise or unmix. VASP then calculated the cells in r²SCAN+rVV10 at one k-point, without spin. A cell counts as relaxed if no force is over 0.15 eV/Å. A learned potential proposes how the ions follow a strain or a field, and directions in which it slides are pinned. That can leave one cell's modulus a fifth too high. The moduli are Voigt's averages, an upper bound. Neighbours are counted within 0.4 Å of the sum of their covalent radii but not across four-membered rings, and their means are over the atoms other than hydrogen. The mean bond length averages each kind of bond's median, and leaves out bonds to hydrogen. The formation energy is from the elements' crystals and molecules, whose runs had their own cutoff and k-meshes, with no correction. The electrons' responses are plain r²SCAN's. The spectrum is of independent electrons on a finer mesh, with the empty bands raised by HSE06's shift. The index is at 633 nm, from ε∞ in a finite field, with that spectrum's dispersion. A defect's absorption can pull a cell's index below √ε∞.", "check_against_measurements": {"summary": "Against measurements on deposited films, at their measured densities, this method's mean error, and its root-mean-square error in a change, were: Young's modulus 15% high and 31% (9 cases, and 4 with no value); index 31% high and 76% (10 cases, and 7 with no value); dielectric constant κ 4% low and 23% (13 cases, and 1 with no value). Over amorphous materials of all sorts, they were 1% high and 2% for 50 bond lengths, and 1% high and 13% for 53 coordination numbers. The index did no better than predicting no change. No formation energy or thermal conductivity was compared.", "properties": {"Young's modulus": {"bar": "missed, with an error in a change of 31%, against a bar of 22% and 143% for predicting no change", "least_change_taken_as_resolved": "37%"}, "dielectric constant κ": {"bar": "missed, with an error in a change of 23%, against a bar of 15% and 40% for predicting no change", "least_change_taken_as_resolved": "27%"}, "mean bond length": {"bar": "missed, with an error in a change of 2.7% among films, against a bar of 2% and 22% for predicting no change", "least_change_taken_as_resolved": "4%"}, "mean coordination number": {"bar": "missed, with an error in a change of 13% (15% among films), against a bar of 10% and 69% for predicting no change", "least_change_taken_as_resolved": "17%"}}, "failed": {"refractive index": "an error in a change of 76%, against a bar of 3.5% and 18% for predicting no change"}}, "atoms_in_the_cell": {"N": 34, "Si": 64}, "density_g_per_cm3": 2.27, "youngs_modulus_gpa": 123.131, "mean_coordination": 3.551, "mean_bond_length_angstrom": 2.037, "formation_energy_ev_per_atom": -0.419, "pressure_gpa": -7.18, "bulk_modulus_gpa": 61.007, "shear_modulus_gpa": 52.909, "failures": [], "structure_from_the_learned_potential": {"cubic_cell_side_angstrom": 11.848, "positions_angstrom": {"N": [[4.289, 5.484, 10.973], [10.713, 3.785, 6.877], [10.7, 9.713, 6.986], [8.625, 5.134, 8.351], [10.97, 4.98, 0.496], [10.675, 9.294, 9.824], [8.376, 4.834, 11.099], [1.818, 5.884, 0.8], [1.925, 4.114, 10.292], [2.246, 6.979, 9.909], [8.65, 11.075, 8.212], [1.236, 8.306, 7.487], [8.675, 8.169, 8.484], [11.65, 7.927, 4.961], [11.302, 7.831, 0.413], [4.622, 8.408, 10.632], [10.682, 0.855, 6.999], [10.651, 6.754, 7.113], [6.411, 6.617, 0.515], [11.626, 6.614, 2.842], [8.574, 2.251, 8.41], [1.129, 11.304, 7.599], [6.253, 3.757, 9.518], [0.983, 5.322, 7.935], [6.618, 6.636, 9.676], [1.908, 9.739, 9.728], [10.328, 6.526, 10.009], [6.144, 3.715, 0.487], [8.513, 8.152, 11.339], [10.82, 3.886, 9.612], [8.08, 4.984, 2.181], [8.007, 7.807, 2.458], [3.735, 10.033, 7.456], [0.952, 2.438, 8.108]], "Si": [[10.503, 7.774, 3.696], [11.274, 0.536, 10.236], [11.607, 5.33, 6.633], [6.612, 0.471, 4.888], [1.911, 6.791, 8.172], [3.836, 3.102, 2.62], [5.889, 9.724, 10.473], [4.152, 9.214, 5.918], [3.595, 8.598, 2.857], [0.72, 3.938, 9.041], [8.482, 9.224, 3.461], [7.731, 1.525, 2.974], [9.021, 3.575, 2.888], [9.676, 9.616, 8.408], [1.136, 1.929, 4.753], [10.869, 3.479, 1.478], [9.546, 0.753, 8.376], [5.074, 3.885, 10.942], [4.938, 11.355, 7.61], [6.744, 10.318, 0.816], [2.048, 9.855, 8.007], [11.692, 2.319, 6.74], [2.953, 2.822, 10.998], [7.24, 10.888, 7.081], [7.55, 8.13, 9.824], [5.862, 2.398, 1.645], [7.423, 5.083, 9.615], [0.072, 6.333, 1.118], [0.243, 10.182, 10.419], [2.522, 5.617, 10.982], [10.125, 5.007, 10.824], [2.095, 1.886, 1.184], [5.382, 6.824, 10.925], [5.321, 1.625, 6.501], [2.444, 9.257, 0.965], [2.925, 10.335, 4.198], [11.556, 11.22, 6.556], [8.67, 11.222, 2.119], [10.203, 7.976, 10.918], [2.993, 11.582, 0.551], [1.231, 0.829, 8.79], [3.631, 6.921, 6.28], [2.834, 8.526, 10.613], [6.727, 2.271, 8.658], [11.525, 8.217, 6.652], [7.392, 8.03, 0.86], [4.448, 0.227, 3.77], [2.904, 6.659, 4.046], [7.285, 5.039, 0.632], [3.114, 0.662, 10.192], [0.169, 9.445, 0.784], [0.616, 6.437, 4.419], [9.638, 3.707, 8.291], [11.596, 1.354, 0.619], [0.627, 11.461, 4.297], [5.118, 0.117, 1.452], [5.387, 0.203, 9.722], [9.571, 6.642, 8.435], [2.518, 5.067, 2.287], [8.501, 6.319, 3.177], [6.7, 9.779, 5.131], [3.551, 2.206, 4.783], [0.934, 3.341, 2.854], [11.121, 11.303, 2.087]]}}, "structure_relaxed_by_dft": {"cubic_cell_side_angstrom": 11.848, "positions_angstrom": {"N": [[4.284, 5.493, 10.982], [10.695, 3.81, 6.881], [10.699, 9.73, 7.017], [8.619, 5.159, 8.362], [10.955, 4.997, 0.515], [10.657, 9.305, 9.859], [8.37, 4.849, 11.112], [1.811, 5.894, 0.814], [1.925, 4.124, 10.29], [2.253, 6.987, 9.895], [8.647, 11.087, 8.228], [1.23, 8.331, 7.507], [8.664, 8.188, 8.492], [11.678, 7.957, 5.001], [11.278, 7.855, 0.442], [4.618, 8.429, 10.631], [10.659, 0.877, 6.998], [10.656, 6.778, 7.142], [6.403, 6.617, 0.532], [11.625, 6.667, 2.869], [8.563, 2.267, 8.432], [1.118, 11.329, 7.592], [6.252, 3.769, 9.534], [0.981, 5.335, 7.919], [6.61, 6.648, 9.7], [1.877, 9.752, 9.747], [10.305, 6.545, 10.032], [6.131, 3.714, 0.483], [8.49, 8.175, 11.34], [10.819, 3.92, 9.611], [8.075, 4.968, 2.202], [8.122, 7.779, 2.41], [3.706, 10.001, 7.455], [0.94, 2.463, 8.085]], "Si": [[10.559, 7.827, 3.722], [11.277, 0.528, 10.194], [11.593, 5.353, 6.639], [6.566, 0.414, 4.837], [1.998, 6.791, 8.103], [3.824, 3.133, 2.628], [5.868, 9.755, 10.464], [3.98, 9.046, 5.957], [3.651, 8.567, 2.861], [0.717, 3.963, 9.026], [8.569, 9.215, 3.403], [7.718, 1.484, 2.954], [9.005, 3.515, 2.86], [9.677, 9.626, 8.432], [1.119, 1.928, 4.738], [10.85, 3.465, 1.458], [9.548, 0.768, 8.391], [5.062, 3.891, 10.933], [4.931, 11.3, 7.556], [6.723, 10.305, 0.812], [2.016, 9.872, 8.02], [11.665, 2.342, 6.718], [2.938, 2.824, 10.996], [7.274, 10.81, 7.071], [7.53, 8.151, 9.819], [5.845, 2.403, 1.648], [7.42, 5.102, 9.624], [0.058, 6.351, 1.145], [0.229, 10.189, 10.432], [2.516, 5.638, 10.982], [10.117, 5.022, 10.836], [2.093, 1.857, 1.155], [5.368, 6.835, 10.938], [5.29, 1.589, 6.456], [2.45, 9.228, 0.99], [2.884, 10.286, 4.198], [11.537, 11.238, 6.55], [8.687, 11.224, 2.032], [10.18, 7.99, 10.942], [2.999, 11.574, 0.525], [1.24, 0.856, 8.768], [3.907, 6.712, 6.342], [2.811, 8.527, 10.62], [6.71, 2.295, 8.646], [11.535, 8.239, 6.696], [7.393, 8.023, 0.872], [4.413, 0.17, 3.773], [2.911, 6.677, 4.098], [7.283, 5.036, 0.648], [3.129, 0.66, 10.175], [0.186, 9.455, 0.81], [0.653, 6.467, 4.458], [9.631, 3.733, 8.297], [11.6, 1.378, 0.55], [0.598, 11.446, 4.288], [5.109, 0.113, 1.459], [5.385, 0.182, 9.647], [9.569, 6.663, 8.451], [2.531, 5.105, 2.321], [8.575, 6.293, 3.177], [6.823, 9.737, 5.116], [3.53, 2.156, 4.759], [0.96, 3.294, 2.809], [11.12, 11.331, 2.055]]}}, "run_times": ["melt and quenches on learned NEPs in LAMMPS, and an anneal on PET-MAD-S 1.6, 6 runs (97 to 102 atoms): 2,226 to 2,858 s each on 4 vCPUs (Intel Xeon).", "r²SCAN+rVV10 relaxation in VASP, 6 runs (97 to 102 atoms): 331 to 1,803 s each on 16 vCPUs (AMD EPYC, Intel Xeon).", "r²SCAN response to a field in VASP, 2 runs (97 to 98 atoms): 937 to 3,126 s each on 16 vCPUs (AMD EPYC, Intel Xeon).", "r²SCAN response to a field in VASP (again, by damped steps, as the Born charges had missed their sum rule) (97 atoms): 7,864 s on 16 vCPUs (AMD EPYC).", "r²SCAN+rVV10 force constants in VASP, 2 runs (97 to 98 atoms): 646 to 1,352 s each on 16 vCPUs (AMD EPYC, Intel Xeon).", "r²SCAN+rVV10 elastic constants in VASP, 6 runs (97 to 102 atoms): 1,005 to 1,779 s each on 16 vCPUs (AMD EPYC, Intel Xeon).", "HSE06 levels in VASP, 4 runs (97 to 102 atoms): 132 to 633 s each on 16 vCPUs (AMD EPYC, Intel Xeon).", "r²SCAN optical spectrum in VASP, 4 runs (97 to 102 atoms): 408 to 1,054 s each on 16 vCPUs (AMD EPYC, Intel Xeon).", "r²SCAN response to a field in VASP, with no result, 2 runs: 83 to 125 s each on 16 vCPUs (AMD EPYC)."]}